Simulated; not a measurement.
{"formula": "HgIn4P4S", "space_group": "R3m", "property": "point defect", "of": {"defect": "S vacancy"}, "method": {"name": "r²SCAN+rVV10 supercell at one k-point, searched from several starting structures in PBEsol, corrected for its size, and set against HSE06's band edges", "program": "VASP 6.6.1, with our DFT code for the band edges and the permittivity, and pydefect 0.10.1 for the correction", "known_error": "Seven anion vacancies' levels were 0.6 eV from measured ones on average; formation energies were 0.5 eV off for Schottky and Frenkel pairs, nearly all in halides, and a like calculation of neutral oxygen vacancies was 0.8 eV off."}, "notes": ["Charges from +2 to −4 were calculated, in a supercell of 70 atoms whose images lie 11.0 Å apart. There, at one mean-value k-point, away from Γ, VASP relaxed 20 defect structures with PBEsol, and then, with r²SCAN+rVV10, the best at each charge that the defect held. A relaxation stops, often at its first step in the second functional, once it is predicted to gain under 4 meV more in the first or 8 meV in the second, and that gain is counted. One that runs out of steps may have up to 50 meV left. The size correction (after Kumagai and Oba) uses a static permittivity of 13.1 to 15.1 by axis.", "Only the nearest neighbours are listed, so longer bonds may be left out.", "The remaining notes are on the crystal's structure and ground state.", "Without spin–orbit coupling, a narrow gap in r²SCAN+rVV10 of a compound of Sb, Te, Hg or Tl can be too wide as well as too narrow."], "caution": "Some of these results are doubtful; see the notes after them.", "values": {"host_band_gap_eV": 1.17, "stable_charges": [2, 0], "transition_levels": [{"charges": "+2/0", "above_valence_band_eV": 0.37, "below_conduction_band_eV": 0.8}], "formation_energy_with_fermi_level_at_valence_band_top_eV": {"+2": 0.28, "+1": 1.03, "0": 1.03, "-1": 2.63, "-2": 3.77}, "formation_energy_with_fermi_level_in_mid_gap_eV": 1.03, "growth_for_these_energies": {"favours_the_defect": "most", "chemical_potentials_from_elements_at_0_K_eV": {"S": -0.82}, "in_equilibrium_with": ["the phases into which the crystal would decompose, in its place", "elemental P", "solid InP from the Materials Project", "solid In₂S₃ from the Materials Project"]}, "capture_of_a_carrier": {"charge_before": 1, "captures": "hole", "zero_phonon_line_eV": 0.75, "relaxation_energy_eV": 0.67, "mean_phonon_energy_meV": 15, "huang_rhys_factor": 46.3, "classical_barrier_to_nonradiative_capture_eV": 0.0, "emission_peak_if_radiative_eV": null, "emission_width_at_300_K_eV": null}}, "structure": {"cell": {"a": 4.158, "c": 51.099}, "sites": [["Hg", "3a", 0, 0, 0], ["In", "3a", 0, 0, 0.1974], ["In", "3a", 0, 0, 0.3976], ["In", "3a", 0, 0, 0.5969], ["In", "3a", 0, 0, 0.7975], ["P", "3a", 0, 0, 0.0481], ["P", "3a", 0, 0, 0.2474], ["P", "3a", 0, 0, 0.4477], ["P", "3a", 0, 0, 0.8475], ["S", "3a", 0, 0, 0.6455]], "relaxed_in": "r²SCAN+rVV10", "starting_structure": "a calculated one, made by putting other elements into a structure from the Materials Project or the Crystallography Open Database and relaxing it with the learned potential PET-OMat"}, "ground_state": {"method": "r²SCAN+rVV10", "program": "our DFT code", "energy_above_hull_meV_per_atom": 26, "magnetic_order": "none"}, "notes_on_the_results": {"notes": ["Aligned by the mean electrostatic potential, HSE06's valence-band top lies 0.24 eV below r²SCAN+rVV10's, and its conduction-band bottom 0.16 eV above r²SCAN+rVV10's, whose gap is 0.77 eV with the supercell's settings. These values leave out spin–orbit coupling, which narrows the ground state's gap by 0.04 eV. Unless it is said below, a deep level stays put while those edges move, so its depth changes by that edge's shift.", "The level (+2/0) takes more than one electron at once (negative U), and there the charge +1 lies 0.37 eV higher. No negative state was found to be stable in the gap (though the crossing (0/−2) lies only 0.21 eV inside the conduction band).", "At a charge of +2, its nearest In (at first 2.48 Å away) moves about 0.45 Å outwards, and its 3 nearest Hg (at first 2.63 Å away) move about 0.5 Å outwards. At a charge of 0, one Hg atom nearby moves 1.1 Å towards the site, and then has 1 P at 2.68 Å, 1 In at 2.87 Å and 2 S at 2.95 Å.", "At a charge of −2 it or the atoms near it can rearrange, but the best such structure that was found misses being stable by 0.41 eV where it comes nearest: its nearest In (at first 2.48 Å away) moves about 0.65 Å inwards, and its 3 nearest Hg (at first 2.63 Å away) move about 0.55 Å inwards.", "These energies put the crystal 26 meV per atom above its competing phases of other formulas, which is within the functional's error, so it is taken as level with them, which narrows the chemical potentials' range or fixes them.", "At a charge of +1 the defect can capture a hole from the valence-band top, which frees 0.75 eV. The atoms then move, by 8.8 amu^½ Å in mass-weighted distance, and give 0.67 eV to phonons, so the emission peaks at 0.07 eV. Of that relaxation, 0.03 eV is the correction for the cell's size, mostly for the ions' polarisation beyond it. The motion and its forces are only those within the cell. By the forces that set off that motion, the phonons' mean energy is 15 meV, and so the Huang–Rhys factor is 46. That makes the band 0.23 eV wide at half its height in the cold, and 0.44 eV at 300 K. The two states' parabolas cross 0.00 eV up, which is the classical barrier to capture without light. Any error in HSE06's gap passes into these energies. This capture is at the level (+2/+1), 0.75 eV above the valence-band top and 0.42 eV below the conduction-band bottom. That isn't among the levels above, since the state at a charge of +1 misses being stable by 0.37 eV where it comes nearest. In that state, with one unpaired electron and 47% of the atoms' spin on one In, its nearest In (at first 2.48 Å away) moves about 0.3 Å inwards, and its 3 nearest Hg (at first 2.63 Å away) move about 0.4 Å outwards. Stiff modes rule the phonons' mean energy, so the Huang–Rhys factor is a lower bound. By these energies so much of what the capture frees goes to phonons that it would hardly give light, so its peak and width are only for information. In our tests in GaN, this method's emission peaks were 0.15 to 0.9 eV too low.", "Not every starting structure settled in the search for a distortion that traps an electron at a charge of +2, so a lower state at a charge of +1 may have been missed.", "These numbers aren't settled, and are only for information. With the Fermi level at the valence-band top, the formation energy came out at 8.23 eV at a charge of −4.", "With the Fermi level at the valence-band top, the formation energy is 6.00 eV at a charge of −3. By these runs that charge is never stable, and in a larger cell the defect may not keep it."]}, "run_times": {"this_property": ["Our DFT code, r²SCAN single point, 2 runs (10 atoms): 12 s (49 k-points) and 19 s (196 k-points) on 4 vCPUs (AMD EPYC).", "Our DFT code, r²SCAN single point with band energies, 2 runs (10 atoms, 121 k-points): 11 s (bands at 3 k-points) and 28 s (bands at 72 k-points) on 4 vCPUs (AMD EPYC).", "Our DFT code, HSE06 single point with band energies (10 atoms, 100 k-points, bands at 1 k-point): 29 min on 16 vCPUs (AMD EPYC).", "Our DFT code, r²SCAN single point with band energies (10 atoms, 100 k-points, bands at 4 k-points): 9 s on 4 vCPUs (AMD EPYC).", "Our DFT code, r²SCAN DFPT Γ-point phonons, permittivity and Born charges with their ground state (10 atoms, 121 k-points, 800-point k-mesh for the density and further k-points of its own for the field's response): 1.8 min on 16 vCPUs (AMD EPYC).", "pydefect, finite-size charge corrections, 28 runs: 2 to 7 s each on 4 vCPUs (Intel Xeon), summing to 1.7 min.", "Its runs, timed or not, include those on the perfect crystal, and any on an element, but not those behind its hull of competing phases."]}}